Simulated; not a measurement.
{"property": "migration barrier, by several methods", "host": "WS2", "host_structure": "bulk 2H", "defect": "interstitial Au", "charge": 1, "unpaired_electrons": 0, "definition": "The highest point of the lowest path that was found on which the guest can travel without end in at least one direction, counted from the defect's lowest form (a form is a relaxed local minimum), at a fixed charge and spin. As for diffusion in equilibrium, the path needn't pass through that form, though a guest that starts there has to get out of it first. The guest may take a host atom's site while that atom stays beside it (within 3.3 Å for the lowest form, unless the path has a lower one, and about 4.7 Å on the way, or 0.3 Å more in the larger cell). It leaves out the energy to form the defect, and any trapping at others. That path is r²SCAN's, for travel within the (0 0 1) plane. A rough first look in r²SCAN tried the charges +3, +1, 0 and −1, and set aside +3, for which it had no lowest form that held its carriers. This one was taken as the lowest of the rest over part of the gap. It needn't be the stable one at a given Fermi level.", "in_every_method": "The structures are r²SCAN's, in fixed supercells on the host's measured lattice (Schutte et al., 1987, doi:10.1016/0022-4596(87)90057-0), and the other methods' values are at those. A method shares the doubts of those that it builds on. There is no zero-point, thermal or spin–orbit term, and the two functionals have no added dispersion term. The values are for supercells with no spin polarisation, and a state with opposite moments on two parts of the defect can be lower. A charged cell has a uniform background, and no correction, which would nearly cancel in a barrier.", "check_against_measurements": "Only the two functionals were set against measurements of anything like this defect. The search can miss a lower form or path, which no later method would mend, and a measured barrier can include trapping or be along a harder direction.", "methods": [{"method": "r²SCAN", "program": "dft", "how": "Plane-wave PAW DFT, on the host's measured lattice (Schutte et al., 1987, doi:10.1016/0022-4596(87)90057-0), with the supercell fixed and all atoms free, but for one far atom in each layer, whose two coordinates along the layer were fixed to keep the layers in register. Forms were relaxed from many starts and joined by climbing-image elastic bands, in r²SCAN at 420 eV, in 72 sites with one mean-value k-point. The search then went on from its low forms and hops in 192 sites with one mean-value k-point. In all it took 85 relaxations and 49 bands in r²SCAN. r²SCAN's barrier is from single points on the deciding structures, at 520 eV with 2×2×2 k-points. Those runs were made earlier, and aren't among the times below.", "known_error": "It missed 10 loosely measured barriers of interstitials, most in nitrides, by 0.43 eV on average (at worst 1.15 too low).", "doubts": ["Some of these results are doubtful; see the notes after them."], "barrier_eV": 0.29, "notes_on_the_results": {"doubts": ["r²SCAN's barrier changed by -0.10 eV from the smaller supercell to the larger, so it may not be converged in the cell's size. The larger has twice as many layers but is only 15% wider, so the guest is hardly more dilute along them."]}}, {"method": "HSE06", "program": "dft", "how": "r²SCAN's value, plus the change from r²SCAN to HSE06 in self-consistent single points, in 72 sites at 520 eV with one mean-value k-point.", "known_error": "With its own structures it did about as well as r²SCAN on those.", "barrier_eV": 0.27}, {"method": "RPA+ on r²SCAN's orbitals", "program": "dft", "how": "r²SCAN's value, plus the change from r²SCAN to exact exchange with random-phase correlation and a local short-range correction, evaluated once on r²SCAN's orbitals. That is for the whole cell of 72 sites at 500 eV, without the cores' correlation, at the one k-point (½, ½, 0).", "known_error": "It wasn't checked on this sort of defect, and was no nearer than r²SCAN to other guests' measured barriers. Another k-point moved its change by up to 0.24 eV in a test with a small gap, and by 0.03 or less in four others.", "barrier_eV": 0.26, "each_run_with_its_scf": ["26.1 minutes on 32 vCPUs, with 23 GiB", "24.9 minutes on 32 vCPUs, with 23 GiB"]}, {"method": "RPA+ on HSE06's orbitals", "program": "dft", "how": "HSE06's value, plus the change from HSE06 to exact exchange with random-phase correlation and a local short-range correction, evaluated once on HSE06's orbitals. That is for the whole cell of 72 sites at 500 eV, without the cores' correlation, at the one k-point (½, ½, 0).", "known_error": "It wasn't checked on this sort of defect, and was no nearer than r²SCAN to other guests' measured barriers. Other k-points moved its change by up to 0.05 eV in five hops in Si and Ge.", "doubts": ["Some of these results are doubtful; see the notes after them."], "barrier_eV": 0.26, "each_run_with_its_scf": ["31.7 minutes on 32 vCPUs, with 32 GiB", "34.5 minutes on 32 vCPUs, with 32 GiB"], "notes_on_the_results": {"doubts": ["The program warned of gap_may_close, as given below."]}}, {"method": "CCSD(T) embedded in RPA+", "program": "dft", "how": "The value in RPA+ on HSE06's orbitals, plus the change when coupled cluster with singles, doubles and perturbative triples replaces it for 64 electrons on and around 1 Au, 4 S and 1 W, in the same cell and at the same k-point. It keeps about 8 to 11 virtual natural orbitals for each occupied one, with an MP2 correction for more. The rest of the crystal stays in RPA+.", "known_error": "It wasn't checked on this sort of defect, and was no nearer than r²SCAN to other guests' measured barriers. A larger region or more virtual orbitals moved it by up to 0.03 eV in five simple closed-shell hops.", "doubts": ["Some of these results are doubtful; see the notes after them."], "barrier_eV": 0.35, "each_run_with_its_scf_and_rpa": ["81.5 minutes on 32 vCPUs, with 43 GiB", "84.2 minutes on 32 vCPUs, with 43 GiB"], "notes_on_the_results": {"doubts": ["The program warned of embedding_orbital_count_uncertain and gap_may_close, as given below."]}}], "warnings_in_those_runs": {"gap_may_close": "In an SCF for embedding: The band gap may be spurious or overestimated because this calculation uses exact exchange with too few k-points.", "correlation_precision": "With these settings, the correlated method runs partly below double precision.", "embedding_orbital_count_uncertain": "The ccsd_t region doesn't have a well-defined number of occupied orbitals, so its energy can jump between runs."}, "structures": {"about": "r²SCAN's places in the smaller cell, in Å, of the atoms near the change, at the minimum and then at the saddle, where like atoms are paired by nearness. The saddle needn't lie beside the minimum, so the arrows needn't show a single hop, and an atom's periodic image may be nearer to the guest than the place that is shown. A star marks CCSD(T)'s region.", "unit_cell_ang": [[3.153, 0.0, 0.0], [-1.577, 2.731, 0.0], [0.0, 0.0, 12.323]], "supercell_ang": [[0.0, 10.922, 0.0], [-9.459, 5.461, 0.0], [0.0, 0.0, 12.323]], "atoms": ["Au* 0.00 0.00 0.00 → -0.78 0.45 -0.31", "S* 0.01 0.00 -2.17 → 0.09 -0.04 -2.23", "S* -1.73 0.99 1.33 → -1.66 0.95 1.60", "S* 1.72 0.99 1.33 → 1.56 0.90 1.34", "S* -0.01 -1.99 1.33 → -0.01 -1.81 1.34", "W* 0.00 0.00 2.84 → 0.02 -0.02 2.97", "S -3.12 0.01 -1.90 → -3.13 0.01 -1.97", "S -1.57 2.71 -1.90 → -1.57 2.72 -1.97"]}, "run_times": ["r²SCAN single point, in the DFT code, 2 runs (73 atoms): 11 s each on 16 vCPUs (AMD EPYC).", "HSE06 single point, in the DFT code, 2 runs (73 atoms): 66 s each on 16 vCPUs (AMD EPYC).", "RPA+ single point on r²SCAN's orbitals, in the DFT code, 2 runs (73 atoms): 1,496 to 1,566 s each on 32 vCPUs (AMD EPYC).", "RPA+ single point on HSE06's orbitals, in the DFT code, 2 runs (73 atoms): 1,903 to 2,075 s each on 32 vCPUs (AMD EPYC).", "CCSD(T) within RPA+ single point on HSE06's orbitals, in the DFT code, 2 runs (73 atoms): 4,891 to 5,051 s each on 32 vCPUs (AMD EPYC)."]}